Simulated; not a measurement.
{"formula": "EuAgP", "space_group": "P6_3/mmc", "property": "surface energy and work function", "of": {"face": "(1 0 -1 2)", "termination": "AgP, with 2 Eu at 0.46 Å beneath it as cut"}, "method": {"name": "r²SCAN on a slab", "program": "dft", "known_error": "In our r²SCAN tests on four faces of Fe and Ni, work functions were 0.25 to 1.0 eV too low, and Fe's mean surface energy matched measurement; other magnets' are untested."}, "notes": ["The slab was started in the crystal's magnetic order, and no other was tried at the face.", "The surface stress is rough: in our test on one face of a metal, it went from 0.8 to 1.9 N/m with the mesh and the thickness.", "The moments are sizes, for each element's outermost atoms, however deep those lie. Each is within a sphere whose radius is about 0.4 of its atom's shortest bond, so a change in that bond at the face changes the value by that alone.", "The cut breaks 12.4 Eu–Ag (3.22 Å), 12.4 Eu–P (3.22 Å) and 4.1 Ag–P (2.53 Å) bonds per nm², for the two new faces together.", "The slab is bare and stoichiometric. A learned potential (PET-OMat) chose its cut and starting positions, from which r²SCAN relaxed it. A reconstruction may have been missed, and no other thickness was tried.", "The remaining notes are on the crystal's structure and ground state.", "r²SCAN can make the volume of a compound of divalent Eu 5% too small.", "r²SCAN can choose the wrong magnetic order in a metal."], "caution": "The crystal's structure or ground state is in some doubt; see the notes after the results.", "structure": {"cell": {"a": 4.375, "c": 8.009}, "sites": [["Eu", "2a", 0, 0, 0], ["Ag", "2c", "1/3", "2/3", 0.25], ["P", "2d", "1/3", "2/3", 0.75]], "relaxed_in": "r²SCAN", "starting_structure": "a measured one from the Crystallography Open Database", "slab": {"atoms": 24, "thickness_A": 11.0, "surface_cell": {"a": 4.38, "b": 11.03, "gamma": 90.0}}}, "values": {"surface_energy_J_per_m2": 0.82, "work_function_eV": 3.27, "tensile_surface_stress_averaged_over_directions_N_per_m": 0.5, "outer_atoms_move_out_from_slab_middle_A": {"Ag": -0.08, "P": -0.3}, "moment_within_spheres_of_topmost_atoms_μB": {"Eu": 6.84}, "their_moment_within_spheres_in_the_crystal_μB": {"Eu": 6.86}}, "ground_state": {"method": "r²SCAN", "program": "dft", "energy_above_hull_meV_per_atom": 0, "magnetic_order": "ferromagnetic"}, "notes_on_the_results": {"notes": ["The remaining notes are on the crystal's structure and ground state.", "r²SCAN puts europium's filled 4f states too high, which often closes a gap, and then makes its magnetic order unreliable. In that functional the crystal's electrons nearly fill whole bands, so the real one may well be a semiconductor."]}, "run_times": {"this_property": ["The learned potential PET-OMat, first guess at the structure, which DFT may not use (6 atoms): 8 s on 4 vCPUs (AMD EPYC).", "The learned potential PET-OMat, screening and relaxations of candidate slabs, 3 runs (at most 96 atoms): from 27 s (1 face) to 4.9 min (13 faces) on 16 vCPUs (AMD EPYC), summing to 6.2 min.", "r²SCAN relaxation in a fixed cell, 3 runs (spin-polarised, cell with vacuum): from 82 s (24 atoms, 45 k-points, 5 steps) to 2.3 min (36 atoms, 25 k-points, 4 steps) on 16 vCPUs (AMD EPYC), summing to 5.3 min.", "r²SCAN single point, 5 runs (spin-polarised): from 55 s (12 atoms, 936 k-points) to 2.5 min (36 atoms, 49 k-points, cell with vacuum) on 16 vCPUs (AMD EPYC), summing to 7.3 min.", "r²SCAN single point (6 atoms, 1,560 k-points, spin-polarised): 2.8 min on 4 vCPUs (AMD EPYC).", "Together these used 5.2 vCPU-hours.", "These runs were for 3 cuts of its faces together."]}}